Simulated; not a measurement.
{"formula": "Mo3Ru", "space_group": "Pm-3n", "property": "Bader charges", "method": {"name": "r²SCAN, with Bader's analysis of the density", "program": "our DFT code", "known_error": "In our tests on over 100 crystals, our DFT code's and VASP's mean charges of an element differed by 0.01 e in the median, and by about 0.3 e at most, in perchlorates, where our DFT code's match a calculation with all the electrons."}, "notes": ["A Bader charge is not an oxidation state: in a salt it's usually smaller, and in an alloy it also counts how the atoms share the space.", "Our own script averages the atoms' charges, and gives any maximum of the density on a bond between two like atoms of a non-metal or metalloid to those atoms.", "Electrons between the atoms, as in an electride, count as an atom's unless the density has a maximum there."], "structure": {"cell": {"a": 4.957}, "sites": [["Mo", "6c", 0.25, 0, 0.5], ["Ru", "2a", 0, 0, 0]], "relaxed_in": "r²SCAN", "starting_structure": "a calculated one from the Alexandria database"}, "values": {"mean_charges_e": {"Mo": 0.34, "Ru": -1.01}, "mean_basin_volumes_Å3": {"Mo": 14.6, "Ru": 17.1}}, "ground_state": {"method": "r²SCAN", "program": "our DFT code", "energy_above_hull_meV_per_atom": 72, "magnetic_order": "none"}, "run_times": {"this_property": ["Our DFT code, r²SCAN single point with Bader charges (8 atoms, 686 k-points): 28 s on 4 vCPUs (Intel Xeon)."]}}